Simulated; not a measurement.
{"formula": "Sr2ZnSn2OS6", "space_group": "P-42_1m", "property": "the gap and the moments in HISS, a hybrid with two range separations", "method": {"name": "a middle-range hybrid, starting from the crystal as relaxed in r²SCAN", "program": "dft", "run_in": "HISS", "in_general": "HISS has exact exchange only at middle range (Lucero et al., 2012). Spin–orbit coupling and zero-point motion are left out. Allowing for those, in our tests it usually beat HSE06 in main-group semiconductors above 1.5 eV (tetrahedral ones mostly within 0.3), copper and silver halides, and wide-gap ionic crystals, though there it stays too narrow. Narrower gaps were too wide, and transition-metal oxides' by up to 3 eV. The DFT code gives the levels and the moments, and our own scripts find the band edges among them.", "caveats": ["The authors of HISS fitted its three parameters partly to the band gaps of a small set of solids, and this crystal may have been among them."]}, "notes": ["The DFT code calculated the crystal as relaxed in r²SCAN, with no atom moved, in HISS, which has exact exchange only at middle range, on PBE: at most 36%, where two electrons are 0.8 Å apart, and none where they meet or are far apart."], "values": {"band_gap_by_HISS_in_eV": 3.67, "excess_of_the_least_direct_gap_over_the_band_gap_by_HISS_in_eV": 0.03}, "structure": {"cell": {"a": 9.702, "c": 6.367}, "sites": [["Sr", "4e", 0.1569, 0.6569, 0.4906], ["Zn", "2a", 0, 0, 0], ["Sn", "4e", 0.3669, 0.8669, 0.931], ["O", "2c", 0, 0.5, 0.2094], ["S", "4e", 0.3662, 0.8662, 0.2978], ["S", "8f", 0.0631, 0.1635, 0.2489]], "relaxed_in": "r²SCAN", "starting_structure": "a measured one from the Crystallography Open Database"}, "notes_on_the_results": {"notes": ["Band gap (HISS): 3.67 eV, indirect, from M to Γ. The least direct gap is 3.70 eV, at Γ. r²SCAN's own gap is 2.47 eV, and its least direct gap is 2.51 eV."]}, "run_times": {"this_calculation": ["HISS single point (24 atoms, 16 k-points): 70 s on 32 vCPUs (Intel Xeon)."]}}